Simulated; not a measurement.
{"formula": "Cs2KMnF6", "space_group": "Fm-3m", "property": "relaxed structure and ground state", "method": {"name": "revPBE+D3", "program": "dft", "in_general": "The crystal is relaxed with density functional theory in a plane-wave PAW code, using revPBE+D3, with spin. That is revPBE, a GGA functional, with the D3(BJ) correction for dispersion forces. DFT starts from a learned potential's guess (PET-MAD or PET-OMat) where that lies near the starting structure, and from the starting structure too where the guess goes far. A few collinear magnetic orders are tried wherever a moment survives, and the relaxation keeps the starting symmetry unless such an order lowers it. All this is at 0 K, for perfectly ordered crystals, without zero-point energy, spin–orbit coupling or a Hubbard U."}, "caution": "Some of these results are doubtful; see the notes after them.", "structure": {"cell": {"a": 9.245}, "sites": [["Cs", "8c", 0.25, 0.25, 0.25], ["K", "4a", 0, 0, 0], ["Mn", "4b", 0.5, 0.5, 0.5], ["F", "24e", 0.286, 0, 0]], "relaxed_in": "revPBE+D3", "starting_structure": "a calculated one from the Materials Project", "before_relaxation": {"space_group": "Fm-3m", "cell": {"a": 9.218}, "sites": [["Cs", "8c", 0.25, 0.25, 0.25], ["K", "4a", 0, 0, 0], ["Mn", "4b", 0.5, 0.5, 0.5], ["F", "24e", 0.2842, 0, 0]]}}, "values": {"volume_Å3_per_atom": 19.76, "density_g_per_cm3": 3.98, "formation_energy_eV_per_atom": -2.72, "band_gap_eV": 0.43, "least_direct_gap_eV": 0.49, "magnetic_order": "ferromagnetic", "net_spin_moment_μB_per_formula_unit": 4.0, "largest_atomic_spin_moment_μB": 3.19}, "notes_on_the_results": {"notes": ["Relaxed Cs₂KMnF₆: space group Fm-3m, 10 atoms in the primitive cell, 19.76 Å³ per atom, 3.98 g/cm³", "Neighbours: Cs has 12 F at 3.29 Å [distorted CsF₁₂ cuboctahedron]. K has 6 F at 2.64 Å [KF₆ octahedron]. Mn has 6 F at 1.98 Å [MnF₆ octahedron]. F has 1 Mn at 1.98 Å, 1 K at 2.64 Å and 4 Cs at 3.29 Å.", "Formation energy: −2.720 eV per atom, from bcc Cs (space group Im-3m), bcc K (space group Im-3m), antiferromagnetic γ-Mn (space group I4/mmm, not its usual form) and F₂ molecules.", "Magnetism: undecided, since the lowest states are too close to rank with confidence. One has opposed spins and no net moment, and the results here are for another, which is ferromagnetic, with a net moment of 4.00 μB per formula unit (μ₀M = 0.236 T). The moments within atomic spheres, whose radii are about 0.4 of each atom's shortest bond and so grow with it, are Mn 3.19; F 0.05 and 0.01 μB.", "This is the lowest state found from ten collinear starts. On one structure close to the final one, rougher runs with fewer k-points give the states these energies in meV per Mn, by the share of Mn–Mn pairs that are opposed: half at 6.50 Å, 0.0; parallel, 0; all at 6.50 Å, +0.2. With each relaxed and with the full k-points, the best other state lies within 0.1 meV per Mn of it. In the rougher runs, an opposed order at +0.2 meV per Mn has a gap in revPBE+D3 that is 0.05 eV wider than parallel spins'.", "The starting symmetry leaves electrons in a partly filled degenerate level, so strains that split it were tried too, and led to this state.", "Parallel spins gain 129 meV per Mn on leaving the crystal's symmetry, under which the electrons share a degenerate level's orbitals equally. That comes from filling some of those orbitals rather than others, together with the distortion, and mostly from the filling if the atoms hardly move.", "That distortion strains the crystal by up to 2.4% and shifts atoms by up to 0.07 Å, which is averaged out in the structure above. Before that averaging, Mn has 6 F (2 at 1.86 and 4 at 2.04 Å).", "Band gap (revPBE+D3): 0.43 eV, indirect, from L to X. Both edges belong to the majority spin. The least direct gap within one spin is 0.49 eV, at X."]}, "run_times": {"this_calculation": ["The learned potential PET-OMat, first guess at the structure, which DFT may not use (10 atoms): 10 s on 4 vCPUs (Intel Xeon).", "revPBE+D3 single point, 16 runs (spin-polarised): from 4 s (10 atoms, 4×4×4 k-mesh) to 10 s (10 atoms, 192 k-points) on 4 vCPUs (AMD EPYC), summing to 86 s.", "revPBE+D3 single point (20 atoms, 108 k-points, spin-polarised): 6 s on 16 vCPUs (AMD EPYC).", "revPBE+D3 relaxation (10 atoms, 6×6×6 k-mesh, spin-polarised, 5 steps): 7 s on 4 vCPUs (AMD EPYC).", "revPBE+D3 relaxation (10 atoms, 192 k-points, spin-polarised, 10 steps): 9 s on 16 vCPUs (AMD EPYC).", "revPBE+D3 single point with band energies, 2 runs (10 atoms, 192 k-points, spin-polarised): 11 s (bands at 71 k-points) and 17 s (bands at 21 k-points) on 4 vCPUs.", "s-dftd3, D3 dispersion energies at several volumes (10 atoms): 1 s on 4 vCPUs (AMD EPYC).", "Together these used 13 vCPU-minutes."]}}